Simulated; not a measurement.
{"formula": "Na2PbNiF6", "space_group": "C2/m", "property": "band gap", "method": {"name": "HSE06, without phonons or spin–orbit coupling, but for the values that name the coupling", "program": "dft", "known_error": "In our tests on 44 magnetic insulators of 3d metals, HSE06 missed the measured gap, mostly an edge of absorption, by 0.7 eV on average, and was usually too wide."}, "notes": ["Whether the gap is direct is judged in the zone of the magnetic cell, which is twice as large as the crystal's primitive cell and folds its bands.", "Excitations within a partly filled d shell can absorb light far below this gap.", "That is with the moments along c, and is only an estimate, since a magnet's band edges may be other states in the two methods.", "The remaining notes are on the crystal's structure and ground state.", "r²SCAN+U can choose the wrong magnetic order, or give one to a crystal that really has none."], "structure": {"cell": {"a": 9.857, "b": 5.971, "c": 5.772, "beta": 122.53}, "sites": [["Na", "4i", 0.2483, 0, 0.702], ["Pb", "2a", 0, 0, 0], ["Ni", "2d", 0, 0.5, 0.5], ["F", "4i", 0.2847, 0, 0.1253], ["F", "8j", 0.0861, 0.2651, 0.3672]], "relaxed_in": "r²SCAN+U (U = 2.4 eV on Ni)", "starting_structure": "a calculated one from the Alexandria database"}, "values": {"band_gap_eV": 5.52, "gap_type": "direct", "least_direct_gap_eV": 5.52, "band_gap_with_spin_orbit_eV": 5.21, "sizes_of_the_largest_moments_within_atomic_spheres_μB": {"Ni": 1.76}}, "ground_state": {"method": "r²SCAN+U", "program": "dft", "energy_above_hull_meV_per_atom": 79, "band_gap_eV": 4.56, "band_gap_with_spin_orbit_eV": 4.25, "magnetic_order": "antiferromagnetic"}, "notes_on_the_results": {"notes": ["The gap with spin–orbit coupling is HSE06's, less the 0.31 eV that the coupling takes from the gap in r²SCAN+U on this structure."]}, "run_times": {"this_property": ["HSE06 single point with band energies (20 atoms, 24 k-points, bands at 2 k-points, spin-polarised): 67 s on 16 vCPUs (Intel Xeon)."]}}